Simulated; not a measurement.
{"formula": "MgZrN2", "space_group": "I4_1/amd", "property": "doping limits", "method": {"name": "r²SCAN supercells of the charged native defects, at one k-point, corrected for their size, and set against HSE06's band edges", "program": "VASP 6.6.1, with our DFT code for the band edges and the permittivity, and pydefect 0.10.1 for the correction", "known_error": "Where two crystals' limits differed by 0.75 eV or more, the one with the lower value had reached the higher measured carrier density in 26 of 26 p-type pairs, mostly against three oxides, and 36 of 47 n-type ones, and in wide gaps the limits can be too hopeful by 0.7 eV or more."}, "notes": ["The limits are from vacancies of Mg, Zr and N; interstitial Mg, Zr and N; the antisites N on Mg, N on Zr, Mg on N, Zr on N, Zr on Mg and Mg on Zr. Net charges are in brackets, with any spin. With its electrons paired, each is taken at its usual charges, or, if it has none, at growing charges of both signs, up to one that is too great for it, and beyond 4 only as far as its ions' full charges lead. Unpaired electrons are tried where one of those states has a level for them. A listed state needn't be the defect's stable one anywhere in the gap, and at a high charge may include carriers that the host traps beside it. The supercell has 80 atoms, and its images lie 10.0 Å apart. There, at one mean-value k-point, away from Γ, VASP relaxed 86 defect structures with PBEsol, and then, with r²SCAN, each defect's best at each charge that it held. A relaxation stops, often at its first step in the second functional, once it is predicted to gain under 4 meV more in the first or 8 meV in the second, and that gain is counted. One that runs out of steps may have up to 50 meV left. The size correction (after Kumagai and Oba) uses a static permittivity of 42 to 56 by axis.", "A limit is the Fermi level at which the first of these native defects costs nothing, and says nothing of whether a dopant dissolves or is shallow."], "structure": {"origin_choice": 2, "cell": {"a": 4.457, "c": 9.209}, "sites": [["Mg", "4a", 0, 0.75, 0.125], ["Zr", "4b", 0, 0.25, 0.375], ["N", "8e", 0, 0.25, 0.1347]], "relaxed_in": "r²SCAN", "starting_structure": "a calculated one from the Materials Project"}, "values": {"host_band_gap_eV": 1.6, "p_type_limit_above_valence_band_eV": 1.23, "n_type_limit_below_conduction_band_eV": -0.59, "growth_for_these_limits": "the best for each doping"}, "ground_state": {"method": "r²SCAN", "program": "our DFT code", "energy_above_hull_meV_per_atom": 0, "magnetic_order": "none"}, "notes_on_the_results": {"notes": ["Aligned by the mean electrostatic potential, HSE06's valence-band top lies 0.53 eV below r²SCAN's, and its conduction-band bottom 0.07 eV above r²SCAN's, whose gap is 1.00 eV with the supercell's settings. The chemical potentials are bounded by the crystal's competing phases, calculated in our DFT code with r²SCAN at 0 K, and by N₂ at 1000 K and 1 bar, with free energies from CODATA and the NIST-JANAF tables. Any lower form of its own formula is ignored.", "p-type limit: 1.23 eV, counted from the valence-band top into the gap. With the Fermi level there, Zr on Mg (2+) costs nothing. This is in the growth that favours p-type doping most, with chemical potentials, counted from the elements at 0 K, of −0.85 eV for Mg, −3.53 eV for Zr and −1.03 eV for N, in equilibrium with N₂ gas at 1000 K and 1 bar and solid Mg₃N₂ from the Materials Project.", "In that growth, with the Fermi level at the valence-band top, the formation energies, in the order in which the donors would pin it, are −2.46 eV for Zr on Mg (2+), −1.56 eV for the N vacancy (3+), −0.46 eV for Zr on Mg (+, spin 1/2), −0.78 eV for the N vacancy (2+, spin 1/2), 1.46 eV for Mg on N (5+), 2.95 eV for Zr on N (7+), 1.77 eV for Mg on N (4+, spin 1/2), 3.48 eV for Zr on N (6+, spin 1/2), 0.74 eV for the N vacancy (+), 2.36 eV for interstitial N (3+), 2.63 eV for Mg on N (3+), 4.55 eV for Zr on N (5+), 4.16 eV for interstitial Zr (4+), 2.42 eV for interstitial Mg (2+), 2.75 eV for interstitial N (2+, spin 1/2), 5.03 eV for N on Mg (3+), 5.44 eV for N on Mg (2+, spin 1/2), 3.40 eV for interstitial N (+, spin 1), 9.81 eV for Zr on N (2+, spin 1/2), 6.23 eV for N on Mg (+) and 12.08 eV for Zr on N (+). For Zr on N (3+) there is only a rough estimate from PBEsol, by which it would pin the Fermi level later. Zr on Mg (2+) has 6 N at 2.19 to 2.31 Å, where Mg had 6 N at 2.23 to 2.39 Å.", "n-type limit: −0.59 eV, counted from the conduction-band bottom into the gap, and so inside the band. Only with the Fermi level there would Mg on Zr (2−) cost nothing. This is in the growth that favours n-type doping most, with chemical potentials, counted from the elements at 0 K, of 0.00 eV for Mg, −1.63 eV for Zr and −2.41 eV for N, in equilibrium with elemental Mg and solid MgZr₃N₄ from our own calculations. The limit depends on how stable solid MgZr₃N₄ really is, for which only a predicted structure was used.", "In that growth, with the Fermi level at the conduction-band bottom, the formation energies, in the order in which the acceptors would pin it, are 1.19 eV for Mg on Zr (2−), 5.88 eV for the Zr vacancy (4−), 3.55 eV for the Mg vacancy (2−), 11.67 eV for N on Zr (5−), 10.57 eV for N on Zr (4−, spin 1/2), 8.67 eV for N on Mg (3−), 8.87 eV for interstitial N (3−), 10.44 eV for N on Zr (3−), 8.63 eV for N on Mg (2−, spin 1/2), 5.22 eV for interstitial N (−), 10.90 eV for N on Zr (2−, spin 1/2), 8.89 eV for N on Mg (−, spin 1) and 10.87 eV for N on Zr (−). Where a defect costs more at a greater charge, by these energies it never takes that charge with the Fermi level in the gap. Mg on Zr (2−) has 6 N at 2.27 Å, where Zr had 6 N at 2.22 Å.", "N on Zr (+) is left out, since it doesn't hold that charge here, and takes electrons from the valence band or from distant atoms. Mg on N (+), the N vacancy (3−), the N vacancy (−), the N vacancy (2−), interstitial N (2−), N on Mg (5−), N on Mg (4−), N on Zr (7−), N on Zr (6−), Mg on N (−) and Zr on N (−) are left out, since each doesn't hold that charge here, and gives electrons to the conduction band or to distant atoms. Whether a defect holds a charge was tested only in PBEsol or r²SCAN, so a state that is left out might be held with the Fermi level between r²SCAN's band edge and HSE06's. The n-type limit lies beyond r²SCAN's own band edge, so such a state could pin the Fermi level sooner. A hole or an electron in a wide orbital that is made of a band's own states is taken to move with that band's edge from r²SCAN to HSE06. The formation energies above include that change, which is 0.13 eV for Zr on N (+), 0.07 eV for Zr on N (2+, spin 1/2) and 0.07 eV for Zr on Mg (+, spin 1/2).", "The remaining notes are on the crystal's structure and ground state.", "At its size, the gap in r²SCAN is typically 20 to 40% too narrow, by our tests, and can be under half the real one."]}, "run_times": {"this_property": ["Our DFT code, r²SCAN single point (8 atoms, 5×5×5 k-mesh): 2 s on 4 vCPUs (AMD EPYC 9R45).", "Our DFT code, HSE06 single point (8 atoms, 147 k-points): 9.7 min on 16 vCPUs (Intel Xeon).", "Our DFT code, r²SCAN single point with band energies (8 atoms, 245 k-points, bands at 4 k-points): 4 s on 4 vCPUs (Intel Xeon 6975P-C).", "Our DFT code, r²SCAN DFPT Γ-point phonons, permittivity and Born charges with their ground state (8 atoms, 245 k-points, 980-point k-mesh for the density and further k-points of its own for the field's response): 32 s on 16 vCPUs (Intel Xeon).", "pydefect, finite-size charge corrections, 122 runs: 2 to 3 s each on 4 vCPUs (AMD EPYC), summing to 5.5 min.", "Its runs, timed or not, include those on the perfect crystal, and any on an element, but not those behind its hull of competing phases."]}}